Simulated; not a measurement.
{"material": "ZrO2 with La on 12.5% of the cation sites and compensating vacancies on 3.12% of the O sites, with the dopants filling adjacent cation planes in turn, normal to the polar phase's b axis, stress-free", "series": ["ZrO2 with 4 La on cation sites and 2 anion vacancies, in a cell of 32 formula units, stress-free: the dopants' arrangement changes", "ZrO2 with 4 X on cation sites and 2 anion vacancies, in a cell of 32 formula units, with the dopants filling adjacent cation planes in turn, normal to the polar phase's b axis, stress-free: the element X changes", "ZrO2 with 2n La on cation sites and n anion vacancies, in a cell of 32 formula units, with the dopants filling adjacent cation planes in turn, normal to the polar phase's b axis, stress-free: the number n changes"], "method": "Plane-wave PAW DFT in our DFT code, with static nuclei, in a neutral periodic cell of 32 formula units, Zr28La4O62. Structures were searched with the learned potential PET-MAD, which also proposed the steps, and relaxed on r²SCAN+rVV10's forces at the k-point (¼, ¼, ¼). Values in r²SCAN, PBEsol and LDA are each relaxed again in that functional, on its own lattice, and HSE06's are single points on the r²SCAN+rVV10 structures. Energies, gaps and charges are taken on four k-points that include Γ, after a search for lower electronic states, which also tries spin in the main method, and in the others if the gap is narrow. A gap is between the last filled and the first empty level there, a defect's included. The smooth cutoff is centred at 570 eV, or 510 eV in HSE06. The cell's edges are free and its angles held. The polar phase's long axis is a, its polar and spacer layers alternate along b, and its polar axis is c. Space groups are those of the pure oxides. The starting state was tested for a plateau by relaxing its atoms further, towards 0.001 eV/Å, and then its cell if they moved, and any fall of over 0.5 meV per formula unit was kept. The reversed states and any minimum on a route weren't tested so. Coordinations are Hoppe's effective ones, with their weighted bond lengths. The dopants' and vacancies' sites aren't searched again in the reversed state, so it can differ in energy. Uniform reversal is a climbing elastic band on which the rows of anions along c are held in step, as is the ions' net shift along a and b. The atoms are otherwise free. A barrier is its top over the starting state. That top wasn't tested for a second unstable direction, so a lower way may lie beside it. The polarisation is half the charge that a reversal moves along c, by Berry phases. Those phases, and the images' and the reversed state's energies, are at (¼, ¼, ¼). The steepest slope is the field along c at which the band's own path would run downhill throughout. Nothing is relaxed in a field, so it only estimates the intrinsic coercive field. Real films switch by nuclei and moving walls, at lower fields. The free path holds no atoms, and its barrier depends on the cell's size. It was searched with PET-MAD, on which its way between the saddles rests. The other methods have only the saddle that is highest in the main one.", "known_errors": ["The checks against measurements give mean differences, for r²SCAN+rVV10 unless another method is named. Our marks were set beforehand. A value's is in brackets, and changes between compositions or stresses have to be within 50% of their size, with 80% going the right way.", "The polarisation by the tetragonal route, against spontaneous ones inferred from Y-doped HfO2 films: 12% off on 3 values (mark 20%). This met our marks.", "That polarisation, against √3 times the remanent one of (111) HfO2 films with Ce, Y or Zr: 2.1 times as large on 5 values (mark 20%); the changes are 46% off; 2 of 2 go the right way. This missed our marks. A remanent value counts only the part of a film that is polar and switches.", "The steepest slope of a uniform reversal's energy against its polarisation, on the route where it's least, against the coercive fields along c of (111) HfO2 films with Ce, Y or Zr: 7.7 times as large on 5 values (mark 50%). This missed our marks. Films switch by nuclei and moving walls.", "Barriers have no measured values. Other dopants weren't checked, nor the effects of vacancies or strain.", "VASP's r²SCAN+rVV10 differs by 4% on 22 barriers (of 74 meV per formula unit on average).", "In undoped crystals, on 24 barriers (of 106 meV per formula unit on average), the differences from the RPA are 5% for r²SCAN+rVV10, 7% for r²SCAN, 5% for PBEsol, 9% for LDA and 12% for HSE06.", "The free path is searched twice, the second time harder, and the lower sound one is kept. ", "Our DFT code warns that the Berry phases' mesh is coarse, but 2×2×4 k-points changed 15 polarisations by 0.3% at most.", "Another quasi-random arrangement of the dopants changed 48 uniform barriers by 11% on average, and 37 meV per formula unit at most."], "doubts": ["Some of these results are doubtful; see the notes after them."], "starting_state": {"r²SCAN+rVV10": {"a_b_c_A": [5.3, 5.149, 5.163], "volume_per_cation_site_A3": 35.22, "by_element": {"La": {"coordination": 6.9, "bond_A": 2.401, "bader_charge_e": 2.13}, "Zr": {"coordination": 6.5, "bond_A": 2.144, "bader_charge_e": 2.68}, "O": {"coordination": 3.3, "bond_A": 2.159, "bader_charge_e": -1.35}}, "mean_anion_shifts_from_fluorite_A": {"tetragonal_along_a": 0.318, "polar_along_c": 0.241, "antipolar_along_c": 0.235}}, "gap_eV": {"r²SCAN+rVV10": 3.87, "HSE06": 5.01}}, "uniform_reversal": {"by the tetragonal structure": {"motion": "The threefold oxygens go back through their fluorite sites, and the same layers end polar.", "no_band_to_a_reversed_state": "In r²SCAN+rVV10 the reversed state distorted past our own limits for counting it as that phase, or changed its variant. It ended 0.28 Å rms from the pure polar phase, with 4 atoms over 0.7 Å from its sites, and 25% of the way to the antipolar phase.", "r²SCAN+rVV10": {"tetragonal_minimum": "a distorted one, in which only 52% of the Hf and Zr that could have eight bonds keep them", "anions'_mean_travel_against_the_cations_A": 0.15, "effective_charge_of_an_anion_over_that_travel_e": -1.98, "images": {"charge_switched_uC_per_cm2": [0.0, 3.8, 8.5, 14.7, 18.6, 22.6, 26.2], "energy_meV_per_formula_unit": [0.0, 2.1, 7.6, 11.4, 7.3, -2.5, -8.7], "largest_force_left_eV_per_A": 0.03}}, "top": {"r²SCAN+rVV10": {"a_b_c_A": [5.262, 5.169, 5.157], "volume_per_cation_site_A3": 35.07, "by_element": {"La": {"coordination": 7.4, "bond_A": 2.423, "bader_charge_e": 2.14}, "Zr": {"coordination": 6.3, "bond_A": 2.141, "bader_charge_e": 2.68}, "O": {"coordination": 3.2, "bond_A": 2.159, "bader_charge_e": -1.35}}, "mean_anion_shifts_from_fluorite_A": {"tetragonal_along_a": 0.28, "polar_along_c": 0.152, "antipolar_along_c": 0.124}}, "gap_eV": {"r²SCAN+rVV10": 4.12, "HSE06": 5.23}}}, "with the layers changing roles": {"motion": "The spacer layers turn polar as the polar ones turn into spacers. Halfway is the Pbcn structure, or the tetragonal one where the antipolar shift vanishes.", "barrier_meV_per_formula_unit": {"r²SCAN+rVV10": 38.9, "PBEsol": 36.3}, "polarisation_uC_per_cm2": {"r²SCAN+rVV10": 37.9, "PBEsol": 38.3, "LDA": 38.7}, "steepest_slope_as_a_field_there_and_back_MV_per_cm": {"r²SCAN+rVV10": [7.8, 3.6], "PBEsol": [6.8, 3.7], "LDA": [6.4, 1.9]}, "reversed_state's_energy_meV_per_formula_unit": {"r²SCAN+rVV10": 31.1, "PBEsol": 29.1, "LDA": 33.2}, "antipolar_shift_near_halfway_A": {"r²SCAN+rVV10": 0.11, "PBEsol": 0.08, "LDA": 0.06}, "r²SCAN+rVV10": {"anions'_mean_travel_against_the_cations_A": 0.434, "effective_charge_of_an_anion_over_that_travel_e": -1.98, "images": {"charge_switched_uC_per_cm2": [0.0, -0.1, 0.8, 2.2, 4.5, 8.5, 14.5, 23.4, 35.7, 48.1, 59.6, 68.5, 75.8], "energy_meV_per_formula_unit": [0.0, 0.1, 0.1, 0.6, 2.0, 5.6, 15.1, 28.1, 32.4, 36.4, 39.0, 35.6, 31.1], "largest_force_left_eV_per_A": 0.07}}, "top": {"r²SCAN+rVV10": {"a_b_c_A": [5.297, 5.182, 5.154], "volume_per_cation_site_A3": 35.36, "by_element": {"La": {"coordination": 7.1, "bond_A": 2.405, "bader_charge_e": 2.14}, "Zr": {"coordination": 6.2, "bond_A": 2.138, "bader_charge_e": 2.68}, "O": {"coordination": 3.2, "bond_A": 2.157, "bader_charge_e": -1.35}}, "mean_anion_shifts_from_fluorite_A": {"tetragonal_along_a": 0.278, "polar_along_c": -0.094, "antipolar_along_c": 0.145}}, "gap_eV": {"r²SCAN+rVV10": 3.95, "HSE06": 5.03}}}, "across the cation planes": {"motion": "The threefold oxygens go on through a plane of cations, by the Pbcm structure. That moves charge the opposite way to the other two routes.", "barrier_meV_per_formula_unit": {"r²SCAN+rVV10": 114.5, "PBEsol": 117.9, "HSE06": 136.5}, "polarisation_uC_per_cm2": {"r²SCAN+rVV10": 65.2, "PBEsol": 67.7}, "steepest_slope_as_a_field_there_and_back_MV_per_cm": {"r²SCAN+rVV10": [16.1, 12.7], "PBEsol": [16.4, 14.7]}, "reversed_state's_energy_meV_per_formula_unit": {"r²SCAN+rVV10": 15.0, "PBEsol": 16.4}, "r²SCAN+rVV10": {"anions'_mean_travel_against_the_cations_A": 0.733, "effective_charge_of_an_anion_over_that_travel_e": -2.02, "images": {"charge_switched_uC_per_cm2": [0.0, 6.0, 10.3, 20.5, 31.6, 43.8, 55.9, 70.5, 84.7, 97.6, 110.0, 121.4, 130.3], "energy_meV_per_formula_unit": [0.0, 18.1, 28.1, 50.8, 81.5, 106.7, 113.4, 114.5, 107.1, 84.2, 53.3, 23.4, 15.0], "largest_force_left_eV_per_A": 0.03}}, "top": {"r²SCAN+rVV10": {"a_b_c_A": [5.344, 5.028, 5.18], "volume_per_cation_site_A3": 34.8, "by_element": {"La": {"coordination": 6.8, "bond_A": 2.43, "bader_charge_e": 2.14}, "Zr": {"coordination": 6.0, "bond_A": 2.126, "bader_charge_e": 2.66}, "O": {"coordination": 3.0, "bond_A": 2.129, "bader_charge_e": -1.34}}, "mean_anion_shifts_from_fluorite_A": {"tetragonal_along_a": 0.313, "polar_along_c": 0.639, "antipolar_along_c": 0.636}}, "gap_eV": {"r²SCAN+rVV10": 3.73, "HSE06": 4.76}}}}, "easiest_uniform_route": {"r²SCAN+rVV10": "with the layers changing roles", "PBEsol": "with the layers changing roles", "HSE06": "with the layers changing roles"}, "lowest_free_path_found": {"search": "PET-MAD relaxed 8 paths, towards 2 reversed states. The one that was kept, by its r²SCAN+rVV10 top, began as the route with the layers changing roles, taken as a moving front. It has 2 high summits in PET-MAD, of which r²SCAN+rVV10 refined 1.", "barrier_meV_per_formula_unit": {"r²SCAN+rVV10": 34.3, "PBEsol": 32.5, "LDA": 33.9, "HSE06": 31.2}, "r²SCAN+rVV10": {"barrier_eV_per_cell": 1.1, "barrier_over_the_lowest_uniform_one": 0.88, "rows_of_oxygen_at_the_top": {"under a fifth of the way": 0, "on their way": 5, "over four fifths of the way": 11}}, "top": {"r²SCAN+rVV10": {"a_b_c_A": [5.292, 5.182, 5.159], "volume_per_cation_site_A3": 35.37, "by_element": {"La": {"coordination": 6.9, "bond_A": 2.403, "bader_charge_e": 2.15}, "Zr": {"coordination": 6.3, "bond_A": 2.139, "bader_charge_e": 2.68}, "O": {"coordination": 3.2, "bond_A": 2.157, "bader_charge_e": -1.35}}, "mean_anion_shifts_from_fluorite_A": {"tetragonal_along_a": 0.286, "polar_along_c": -0.126, "antipolar_along_c": 0.166}}, "gap_eV": {"r²SCAN+rVV10": 3.99, "HSE06": 5.07}}}, "r²SCAN+rVV10_structure_at_the_top_with_the_layers_changing_roles": {"cell_A": [[10.593, 0.0, 0.0], [0.0, 10.363, 0.0], [0.0, 0.0, 10.308]], "fractional_positions": {"La": "0.0064 0.0123 0.0286; 0.9853 0.0087 0.4993; 0.2426 0.0080 0.7630; 0.7458 0.0001 0.7694", "Zr": "0.9854 0.2717 0.2867; 0.9843 0.2632 0.7746; 0.0189 0.4858 0.0239; 0.0091 0.5162 0.5271; 0.0169 0.7276 0.2437; 0.9733 0.7367 0.7887; 0.2500 0.9966 0.2701; 0.2650 0.2561 0.0188; 0.2626 0.2546 0.5209; 0.2447 0.4857 0.2752; 0.2385 0.5057 0.7702; 0.2619 0.7659 0.0161; 0.2742 0.7411 0.5045; 0.5113 0.9978 0.0234; 0.5053 0.0019 0.5203; 0.4942 0.2558 0.2711; 0.4898 0.2542 0.7735; 0.5108 0.4903 0.0225; 0.5085 0.5029 0.5214; 0.5004 0.7443 0.2499; 0.4878 0.7507 0.7725; 0.7483 0.0254 0.2603; 0.7652 0.2682 0.0318; 0.7492 0.2635 0.5374; 0.7458 0.5065 0.2827; 0.7328 0.5025 0.7747; 0.7601 0.7664 0.0351; 0.7553 0.7427 0.5269", "O": "0.1993 0.0968 0.1062; 0.0884 0.1107 0.3255; 0.1371 0.1383 0.6030; 0.0969 0.1456 0.8718; 0.1105 0.3568 0.1512; 0.1434 0.3671 0.4007; 0.0926 0.3982 0.6562; 0.1557 0.3826 0.9059; 0.1598 0.6098 0.1304; 0.1090 0.6116 0.3775; 0.1437 0.6541 0.6288; 0.0745 0.5959 0.8691; 0.1305 0.8565 0.1572; 0.1568 0.8724 0.4127; 0.1289 0.8465 0.8851; 0.4277 0.1528 0.1203; 0.3425 0.1359 0.3754; 0.3993 0.1328 0.6233; 0.3465 0.1595 0.8741; 0.3614 0.3887 0.1485; 0.3960 0.3805 0.3991; 0.3435 0.3760 0.6520; 0.3983 0.3944 0.8963; 0.4130 0.6448 0.1068; 0.3579 0.6267 0.3637; 0.3980 0.6230 0.6265; 0.3235 0.6530 0.8636; 0.3701 0.8864 0.1418; 0.4226 0.8732 0.3851; 0.3576 0.8683 0.6278; 0.3923 0.8829 0.8970; 0.6616 0.1148 0.1069; 0.5879 0.1079 0.3607; 0.6352 0.1305 0.6144; 0.5759 0.1085 0.8706; 0.6141 0.3759 0.1567; 0.6463 0.3812 0.4017; 0.5937 0.3793 0.6490; 0.6447 0.3655 0.9018; 0.6587 0.6235 0.1382; 0.6079 0.6353 0.3889; 0.6452 0.6177 0.6339; 0.5702 0.6001 0.8697; 0.6185 0.8800 0.1626; 0.7429 0.9044 0.4178; 0.6007 0.8632 0.6322; 0.6280 0.8501 0.9114; 0.8861 0.1528 0.1629; 0.8419 0.1549 0.3975; 0.8875 0.1443 0.6515; 0.8509 0.1522 0.9053; 0.8639 0.3990 0.1573; 0.8925 0.4040 0.4081; 0.8392 0.3792 0.6611; 0.8945 0.3921 0.9051; 0.9166 0.6407 0.1084; 0.8610 0.6572 0.3747; 0.8877 0.6155 0.6389; 0.8177 0.6440 0.8782; 0.8678 0.8774 0.1747; 0.8898 0.8531 0.6342; 0.8818 0.8693 0.9037"}}, "notes_on_the_results": {"doubts": ["In r²SCAN, the polar phase distorted past our own limits for counting it as that phase, or changed its variant. It ended 0.37 Å rms from the pure polar phase, with 9 atoms over 0.7 Å from its sites, and 45% of the way to the antipolar phase.", "In LDA, the reversed state of the route across the cation planes relaxed to a structure nearer to the tetragonal phase. It ended 0.36 Å rms from the pure tetragonal phase, with 4 atoms over 0.7 Å from its sites, and 20% of the way to the monoclinic phase.", "On the route across the cation planes, in r²SCAN+rVV10 and PBEsol, an atom ends on another site than its own, as when it fills a vacancy. That hop is part of the route's energies and of the charge that it moves."]}, "run_times": ["tighter r²SCAN+rVV10 relaxations of the phases in our DFT code, 4 runs (94 atoms): 69 to 174 s each on 8 vCPUs (AMD EPYC, Intel Xeon).", "one route's r²SCAN+rVV10 relaxations and elastic bands in our DFT code, with starts and steps from PET-MAD, 3 runs (94 atoms): 1,276 to 3,169 s each on 8 vCPUs (Intel Xeon).", "a search for paths with PET-MAD, and its r²SCAN+rVV10 saddles in our DFT code, 2 runs (94 atoms): 1,322 to 1,346 s each on 16 vCPUs (Intel Xeon).", "r²SCAN+rVV10 single points in our DFT code, with a search for lower electronic states and Bader charges (94 atoms): 2,365 s on 8 vCPUs (Intel Xeon).", "the phases, bands and saddle relaxed again in r²SCAN, in our DFT code, with steps from PET-MAD (94 atoms): 1,619 s on 8 vCPUs (Intel Xeon).", "tighter r²SCAN relaxations of the phases in our DFT code (94 atoms): 464 s on 8 vCPUs (AMD EPYC).", "r²SCAN single points in our DFT code, with a search for lower electronic states (94 atoms): 283 s on 8 vCPUs (Intel Xeon).", "the phases, bands and saddle relaxed again in PBEsol, in our DFT code, with steps from PET-MAD (94 atoms): 844 s on 8 vCPUs (Intel Xeon).", "tighter PBEsol relaxations of the phases in our DFT code (94 atoms): 486 s on 8 vCPUs (Intel Xeon).", "PBEsol single points in our DFT code, with a search for lower electronic states (94 atoms): 379 s on 8 vCPUs (Intel Xeon).", "the phases, bands and saddle relaxed again in LDA, in our DFT code, with steps from PET-MAD (94 atoms): 1,449 s on 8 vCPUs (Intel Xeon).", "tighter LDA relaxations of the phases in our DFT code (94 atoms): 262 s on 8 vCPUs (AMD EPYC).", "LDA single points in our DFT code, with a search for lower electronic states (94 atoms): 119 s on 8 vCPUs (Intel Xeon).", "HSE06 single points in our DFT code, with a search for lower electronic states (94 atoms): 2,242 s on 16 vCPUs (AMD EPYC).", "r²SCAN+rVV10 single points in our DFT code, with a search for lower electronic states and Berry phases (94 atoms): 1,631 s on 8 vCPUs (Intel Xeon).", "PBEsol single points in our DFT code, with a search for lower electronic states and Berry phases (94 atoms): 858 s on 8 vCPUs (Intel Xeon).", "LDA single points in our DFT code, with a search for lower electronic states and Berry phases (94 atoms): 192 s on 8 vCPUs (Intel Xeon).", "HSE06 single points in our DFT code, with a search for lower electronic states (94 atoms): 13 s on one H100."]}